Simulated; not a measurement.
{"formula": "CaRhPtSi2", "space_group": "I-4m2", "property": "electric field gradients and quadrupole couplings", "method": {"name": "r²SCAN", "program": "dft", "known_error": "These runs use's own PAW data, which differ from the ground state's."}, "notes": ["The gradients are for atoms at rest. Vzz is the tensor's principal value of largest size. A coupling is the size of eQVzz/h, for the isotope's tabulated quadrupole moment Q (Stone, IAEA, INDC(NDS)-0833, 2021).", "Spin–orbit coupling is left out, which can move the gradients at and beside Pt. In our tests it moved some heavy elements' by next to nothing, and Bi's in Bi₂Se₃ by over half.", "We haven't compared a gradient at Pt with measurement, so the known error doesn't cover it."], "caution": "Some of these results are doubtful; see the notes after them.", "values": {"sites": {"Ca": {"Vzz_1e21_V_per_m2": -0.97, "asymmetry": 0.0, "isotope": "43Ca", "quadrupole_coupling_size_MHz": 0.954, "highest_NQR_line_MHz": 0.205}, "Rh": {"Vzz_1e21_V_per_m2": -3.77, "asymmetry": 0.0}, "Pt": {"Vzz_1e21_V_per_m2": -1.85, "asymmetry": 0.0, "Vzz_axis": "along c"}, "Si": {"Vzz_1e21_V_per_m2": -0.57, "asymmetry": 0.21}}}, "structure": {"cell": {"a": 4.075, "c": 10.122}, "sites": [["Ca", "2a", 0, 0, 0], ["Rh", "2c", 0, 0.5, 0.25], ["Pt", "2d", 0, 0.5, 0.75], ["Si", "4e", 0, 0, 0.3787]], "relaxed_in": "r²SCAN", "starting_structure": "a calculated one from the Alexandria database"}, "ground_state": {"method": "r²SCAN", "program": "dft", "energy_above_hull_meV_per_atom": 28, "magnetic_order": "none"}, "notes_on_the_results": {"notes": ["By Löwdin's projections in the DFT code, Pt's d orbitals hold 8.94 electrons, and dxy + dx²−y² − (dxz + dyz)/2 − dz² is −0.07, with z along the axis of Vzz. These counts move charge from anions to cations, so they compare only between sites with like neighbours, and to about 0.03 electron. A positive imbalance makes Vzz more positive, but uneven p orbitals, which aren't counted, often outweigh it.", "The gradient at Pt is what is left of large parts that cancel.", "At Ca, Rh and Si, a coarser mesh of k-points may change the gradient by up to a quarter, or by 0.04 × 10²¹ V/m² where it is small."]}, "run_times": {"this_property": ["r²SCAN single point with electric field gradients (5 atoms, 4,608 k-points): 62 s on 4 vCPUs (Intel Xeon).", "r²SCAN single point with electric field gradients on a coarser k-mesh as a check (5 atoms, 2,304 k-points): 20 s on 4 vCPUs (Intel Xeon).", "r²SCAN single point (5 atoms, 1,125 k-points): 14 s on 4 vCPUs (AMD EPYC).", "Together these used 6.4 vCPU-minutes."]}}